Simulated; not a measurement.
{"material": "amorphous Hf₀.₆Al₀.₄O₁.₈ on InP", "family": "amorphous insulators on silicon, germanium and other cubic channels", "design": {"channel": "InP", "host": "Hf", "guest": "Al", "share": 0.4, "nitrogen": 0}, "what": "one cell of amorphous Hf₀.₆Al₀.₄O₁.₈", "formula": "Al16Hf24O72", "method": "Quenched from the melt with the learned potential PET-MAD, which also gave the vibrations, and relaxed with its cell in r²SCAN (our DFT code). The gap with vibrations is from one snapshot, so its difference from the gap at rest is noisy. A gap is at Γ. It passes over one filled level for every 20 anions, and up to as many empty ones that are spread over fewer than ten atoms. The optical permittivity is from r²SCAN in VASP.", "check_against_measurements": {"summary": "This method failed its check, against internal photoemission from one group on 12 channels and photoemission from seven groups on silicon. Between channels, a change in the insulator's conduction edge over the channel's valence edge was 0.68 eV off (root mean square), where 0.5 was allowed and predicting no change gives 0.70. A change of insulator was 0.69 eV off for electrons, against 0.64, and 0.87 for holes, against 0.92. Without silica, both were about twice as far off as predicting no change. Against internal photoemission, the conduction edges of insulators other than silica lay 0.5 eV too low on silicon, on average, and 0.5 eV too high on germanium. Barriers for holes were 0.7 eV too high on average, and Al₂O₃'s and HfO₂'s on silicon 0.9 to 2.3 eV too high. Nine of the alloy channels weren't compared, SiGe among them. The channel's gap, which the barrier for electrons subtracts, is unchecked, as are the density, the permittivity and the bonds.", "properties": {}}, "caveats": ["By our own rule, a cell is partly crystallised if its cations' strongest Bragg peak is over half a perfect crystal's. Glassy ones have 0.15 to 0.4 of it, and some lie between.", "The hybrid's gaps of these glasses can miss those of real films by about 2 eV either way. Silica's is 9.9 eV against a measured 8.9 (Afanas'ev and Stesmans, 2000)."], "quench_ps": 14.1, "partly_crystallised": false, "density_g_cm3": 6.97, "optical_permittivity_zz": 3.605, "gap_ev": {"r2scan": 4.773, "hse06": 5.857, "dielectric_dependent_pbe0": 6.876, "dielectric_dependent_pbe0_with_vibrations": 6.692}, "cations": {"Al": {"anions_around": 4.562, "median_bond_angstrom": 1.815}, "Hf": {"anions_around": 6.417, "median_bond_angstrom": 2.117}}, "largest_force_left_ev_angstrom": 0.037, "structure_from_learned_potential": {"lattice_angstrom": [[11.218, 0.0, 0.0], [0.0, 11.218, 0.0], [0.0, 0.0, 11.218]], "sites_fractional": [["O", 0.656, 0.8506, 0.1542], ["Al", 0.067, 0.8012, 0.8631], ["Al", 0.7346, 0.1323, 0.0358], ["Al", 0.0672, 0.7168, 0.0972], ["Hf", 0.3331, 0.5955, 0.0071], ["O", 0.6465, 0.2787, 0.0581], ["O", 0.9982, 0.1859, 0.2129], ["O", 0.6865, 0.1102, 0.1898], ["Hf", 0.7829, 0.5877, 0.1682], ["O", 0.0949, 0.1349, 0.9082], ["O", 0.6288, 0.5271, 0.2131], ["Hf", 0.6408, 0.2016, 0.7802], ["Al", 0.504, 0.8559, 0.1273], ["O", 0.4845, 0.0907, 0.7547], ["O", 0.2999, 0.9647, 0.8871], ["O", 0.3227, 0.4377, 0.6391], ["O", 0.6591, 0.5374, 0.51], ["O", 0.0941, 0.9105, 0.7454], ["O", 0.0143, 0.7877, 0.4761], ["Al", 0.8927, 0.2927, 0.6586], ["Hf", 0.3123, 0.7465, 0.3415], ["Hf", 0.0097, 0.5903, 0.4502], ["Al", 0.1736, 0.5087, 0.26], ["Al", 0.4691, 0.8296, 0.5956], ["O", 0.4691, 0.2134, 0.5175], ["O", 0.4668, 0.2971, 0.8929], ["Hf", 0.3782, 0.2837, 0.3878], ["O", 0.3146, 0.6146, 0.1882], ["O", 0.7637, 0.3214, 0.3103], ["Al", 0.9973, 0.4676, 0.039], ["O", 0.1706, 0.6262, 0.3728], ["Hf", 0.9435, 0.8205, 0.6537], ["O", 0.8273, 0.9848, 0.0597], ["O", 0.5029, 0.2983, 0.2369], ["O", 0.0366, 0.4443, 0.3358], ["O", 0.0484, 0.6902, 0.7447], ["Hf", 0.493, 0.9621, 0.8783], ["O", 0.6838, 0.1262, 0.6319], ["Hf", 0.7268, 0.9856, 0.5321], ["O", 0.7074, 0.6569, 0.001], ["Hf", 0.7426, 0.6971, 0.4837], ["O", 0.8911, 0.645, 0.5843], ["Hf", 0.4588, 0.501, 0.2485], ["Hf", 0.4317, 0.434, 0.7818], ["O", 0.4578, 0.4412, 0.4219], ["O", 0.0997, 0.5572, 0.1234], ["O", 0.4442, 0.9991, 0.0677], ["O", 0.742, 0.5983, 0.7635], ["Hf", 0.2599, 0.8808, 0.0508], ["Hf", 0.1736, 0.3359, 0.6292], ["O", 0.7324, 0.8522, 0.3874], ["O", 0.086, 0.0559, 0.4235], ["O", 0.9094, 0.7223, 0.1057], ["O", 0.0678, 0.337, 0.9909], ["O", 0.1512, 0.7957, 0.2065], ["Hf", 0.2338, 0.2862, 0.9424], ["O", 0.4676, 0.6565, 0.3457], ["O", 0.6397, 0.0842, 0.919], ["O", 0.8239, 0.4264, 0.6437], ["O", 0.3567, 0.736, 0.5287], ["O", 0.9067, 0.9929, 0.5951], ["O", 0.4804, 0.8246, 0.7534], ["O", 0.3764, 0.8583, 0.2165], ["O", 0.3445, 0.2233, 0.0719], ["O", 0.8841, 0.1838, 0.005], ["O", 0.2441, 0.9069, 0.4013], ["O", 0.4707, 0.577, 0.8957], ["Al", 0.4572, 0.0876, 0.5998], ["Hf", 0.006, 0.0622, 0.083], ["Hf", 0.9302, 0.2973, 0.3263], ["O", 0.2824, 0.4008, 0.2765], ["O", 0.9346, 0.2487, 0.5103], ["O", 0.8318, 0.2242, 0.7872], ["O", 0.9008, 0.8213, 0.8464], ["O", 0.3016, 0.04, 0.5992], ["O", 0.2574, 0.2427, 0.7721], ["Al", 0.4876, 0.3084, 0.0513], ["Hf", 0.773, 0.9639, 0.2513], ["Hf", 0.4742, 0.5873, 0.5209], ["Hf", 0.7959, 0.8179, 0.9904], ["O", 0.8781, 0.4482, 0.1357], ["O", 0.428, 0.4535, 0.0764], ["O", 0.5258, 0.5702, 0.6938], ["O", 0.1985, 0.0342, 0.1258], ["O", 0.5992, 0.3662, 0.721], ["O", 0.2244, 0.2443, 0.4836], ["O", 0.0684, 0.8872, 0.0047], ["O", 0.5312, 0.9636, 0.5405], ["O", 0.421, 0.7743, 0.0112], ["O", 0.6412, 0.8521, 0.9006], ["Al", 0.6805, 0.4895, 0.6599], ["Al", 0.994, 0.1047, 0.5371], ["Al", 0.3409, 0.0938, 0.162], ["Hf", 0.196, 0.055, 0.7573], ["O", 0.5783, 0.7365, 0.5393], ["O", 0.0663, 0.4835, 0.5858], ["O", 0.9549, 0.9509, 0.2321], ["O", 0.9527, 0.5397, 0.9116], ["O", 0.0149, 0.3479, 0.7556], ["O", 0.767, 0.8271, 0.6198], ["Al", 0.9687, 0.2446, 0.885], ["Al", 0.6558, 0.2647, 0.2192], ["O", 0.0838, 0.1532, 0.6548], ["O", 0.7982, 0.0702, 0.3948], ["Al", 0.245, 0.0659, 0.4466], ["Hf", 0.6031, 0.6826, 0.839], ["Hf", 0.9436, 0.539, 0.7393], ["Hf", 0.074, 0.8904, 0.3478], ["O", 0.2713, 0.4569, 0.8985], ["O", 0.1828, 0.7167, 0.97], ["O", 0.8534, 0.6238, 0.3449], ["O", 0.3354, 0.1159, 0.3177]]}, "structure_after_r2scan": {"lattice_angstrom": [[10.758, 0.065, 0.238], [0.065, 11.753, -0.22], [0.238, -0.22, 11.066]], "sites_fractional": [["O", 0.6646, 0.8518, 0.1687], ["Al", 0.0717, 0.8099, 0.8617], ["Al", 0.7443, 0.12, 0.0198], ["Al", 0.0678, 0.693, 0.1023], ["Hf", 0.3275, 0.5847, 0.0064], ["O", 0.6592, 0.2705, 0.037], ["O", 0.0097, 0.1888, 0.2084], ["O", 0.6902, 0.1189, 0.1789], ["Hf", 0.7748, 0.5877, 0.1624], ["O", 0.1447, 0.1393, 0.925], ["O", 0.6207, 0.5058, 0.1831], ["Hf", 0.6375, 0.2225, 0.7956], ["Al", 0.5198, 0.8375, 0.1034], ["O", 0.4196, 0.0815, 0.7714], ["O", 0.2963, 0.9367, 0.8932], ["O", 0.3384, 0.4721, 0.6299], ["O", 0.6599, 0.5505, 0.5105], ["O", 0.1026, 0.9133, 0.7439], ["O", 0.0103, 0.7914, 0.4697], ["Al", 0.8909, 0.3154, 0.6574], ["Hf", 0.3119, 0.7346, 0.3388], ["Hf", 0.0011, 0.5918, 0.4483], ["Al", 0.1691, 0.4984, 0.2587], ["Al", 0.4576, 0.8281, 0.597], ["O", 0.4527, 0.2127, 0.5262], ["O", 0.4738, 0.3004, 0.8868], ["Hf", 0.3732, 0.2821, 0.3944], ["O", 0.3139, 0.6002, 0.1882], ["O", 0.7794, 0.3179, 0.3016], ["Al", 0.002, 0.463, 0.0195], ["O", 0.1661, 0.6178, 0.3675], ["Hf", 0.9427, 0.8301, 0.6547], ["O", 0.8296, 0.9856, 0.0588], ["O", 0.5086, 0.2983, 0.2256], ["O", 0.0259, 0.4422, 0.3372], ["O", 0.0517, 0.7046, 0.7401], ["Hf", 0.488, 0.9627, 0.8767], ["O", 0.6312, 0.1194, 0.6533], ["Hf", 0.7165, 0.9888, 0.5422], ["O", 0.7003, 0.6663, 0.0105], ["Hf", 0.7399, 0.7134, 0.4831], ["O", 0.886, 0.6602, 0.587], ["Hf", 0.4507, 0.4839, 0.2456], ["Hf", 0.4389, 0.441, 0.7775], ["O", 0.4618, 0.4329, 0.4197], ["O", 0.1051, 0.5428, 0.1175], ["O", 0.4437, 0.9768, 0.0687], ["O", 0.7451, 0.6024, 0.7734], ["Hf", 0.2603, 0.8661, 0.058], ["Hf", 0.1852, 0.3751, 0.638], ["O", 0.7426, 0.8659, 0.3965], ["O", 0.0933, 0.0554, 0.4406], ["O", 0.9093, 0.7214, 0.1086], ["O", 0.0727, 0.335, 0.9709], ["O", 0.1418, 0.7855, 0.2093], ["Hf", 0.2563, 0.2944, 0.9416], ["O", 0.4635, 0.6344, 0.3467], ["O", 0.6373, 0.0821, 0.9047], ["O", 0.8354, 0.4458, 0.6267], ["O", 0.3432, 0.7353, 0.5307], ["O", 0.9016, 0.9963, 0.5961], ["O", 0.4905, 0.8251, 0.7546], ["O", 0.3899, 0.8261, 0.2074], ["O", 0.3611, 0.1983, 0.061], ["O", 0.9039, 0.1594, 0.9726], ["O", 0.2482, 0.8985, 0.3903], ["O", 0.4908, 0.5523, 0.9148], ["Al", 0.4589, 0.0937, 0.6123], ["Hf", 0.0184, 0.0608, 0.0779], ["Hf", 0.945, 0.2869, 0.3405], ["O", 0.2763, 0.3925, 0.2812], ["O", 0.9367, 0.2371, 0.5231], ["O", 0.8222, 0.2431, 0.7781], ["O", 0.8957, 0.828, 0.8491], ["O", 0.2912, 0.0488, 0.5916], ["O", 0.2682, 0.2756, 0.7625], ["Al", 0.4909, 0.2983, 0.0528], ["Hf", 0.7637, 0.9782, 0.257], ["Hf", 0.468, 0.5828, 0.5225], ["Hf", 0.7992, 0.8201, 0.0051], ["O", 0.8696, 0.4576, 0.1107], ["O", 0.3882, 0.422, 0.0701], ["O", 0.5254, 0.5832, 0.7026], ["O", 0.202, 0.0167, 0.1445], ["O", 0.6099, 0.377, 0.7117], ["O", 0.2073, 0.2829, 0.4913], ["O", 0.0727, 0.899, 0.9994], ["O", 0.5165, 0.9599, 0.5472], ["O", 0.4229, 0.7479, 0.9981], ["O", 0.6233, 0.851, 0.939], ["Al", 0.6851, 0.5044, 0.6578], ["Al", 0.0039, 0.1069, 0.5692], ["Al", 0.346, 0.0848, 0.1581], ["Hf", 0.2147, 0.0478, 0.7694], ["O", 0.5665, 0.7382, 0.5268], ["O", 0.0726, 0.5096, 0.5889], ["O", 0.9515, 0.9672, 0.2384], ["O", 0.9759, 0.5563, 0.9088], ["O", 0.0178, 0.3591, 0.7463], ["O", 0.7573, 0.836, 0.6277], ["Al", 0.9967, 0.2285, 0.8562], ["Al", 0.6709, 0.2689, 0.204], ["O", 0.0587, 0.1428, 0.7137], ["O", 0.7588, 0.082, 0.4043], ["Al", 0.2594, 0.0421, 0.4379], ["Hf", 0.5912, 0.6847, 0.8555], ["Hf", 0.9443, 0.5607, 0.7389], ["Hf", 0.0676, 0.8971, 0.348], ["O", 0.269, 0.4676, 0.8821], ["O", 0.1773, 0.7135, 0.9749], ["O", 0.845, 0.6275, 0.3395], ["O", 0.3423, 0.1148, 0.3181]]}, "run_times": ["r²SCAN and HSE06 on the channel's crystal in our DFT code (8 atoms): 28 s on 16 vCPUs (AMD EPYC).", "melt, quench and vibrations of the glass with PET-MAD, 6 runs (112 atoms): 1,629 to 2,533 s each on 4 vCPUs (AMD EPYC).", "r²SCAN relaxation of the glass in our DFT code, 6 runs (112 atoms): 223 to 724 s each on 16 vCPUs (AMD EPYC, Intel Xeon).", "levels of the glass in our DFT code, once with HSE06 and twice with dielectric-dependent PBE0, 6 runs (112 atoms): 414 to 774 s each on 16 vCPUs (AMD EPYC, Intel Xeon).", "melt and quench of the insulator on the channel with PET-MAD, 10 runs (254 atoms): 1,169 to 1,698 s each on 16 vCPUs (AMD EPYC).", "r²SCAN relaxation of the stack in our DFT code, 10 runs (254 atoms): 246 to 497 s each on 16 vCPUs (AMD EPYC, Intel Xeon)."]}